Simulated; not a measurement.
{"formula": "TlNp2Cl7", "space_group": "C2/m", "property": "Bader charges", "method": {"name": "r²SCAN+U (U = 1 eV on Np), with Bader's analysis of the density", "program": "our DFT code", "known_error": "In our tests on over 100 crystals, our DFT code's and VASP's mean charges of an element differed by 0.01 e in the median, and by about 0.3 e at most, in perchlorates, where our DFT code's match a calculation with all the electrons."}, "notes": ["A Bader charge is not an oxidation state: in a salt it's usually smaller, and in an alloy it also counts how the atoms share the space.", "Our own script averages the atoms' charges, and gives any maximum of the density on a bond between two like atoms of a non-metal or metalloid to those atoms.", "The values leave out spin–orbit coupling.", "The remaining notes are on the crystal's structure and ground state.", "The ground state's moments on neptunium are the spins alone, without the orbital moments that spin–orbit coupling brings. The real moments on neptunium, and their order, may be quite different, or they may vanish.", "With spin–orbit coupling a gap in r²SCAN+U is usually too narrow, so it needn't be nearer the real one than the gap without.", "r²SCAN+U can choose the wrong magnetic order, or give one to a crystal that really has none."], "caution": "The crystal's structure or ground state is in some doubt; see the notes after the results.", "structure": {"cell": {"a": 14.021, "b": 8.784, "c": 5.482, "beta": 99.3}, "sites": [["Tl", "2a", 0, 0, 0], ["Np", "4i", 0.3017, 0, 0.4906], ["Cl", "2d", 0, 0.5, 0.5], ["Cl", "4i", 0.2755, 0, 0.9831], ["Cl", "8j", 0.1362, 0.1922, 0.4218]], "relaxed_in": "r²SCAN+U (U = 1 eV on Np)", "starting_structure": "a calculated one from the Alexandria database"}, "values": {"mean_charges_e": {"Tl": 0.83, "Np": 2.13, "Cl": -0.73}, "mean_basin_volumes_Å3": {"Tl": 37.1, "Np": 20.8, "Cl": 33.0}}, "ground_state": {"method": "r²SCAN+U", "program": "our DFT code", "energy_above_hull_meV_per_atom": 73, "magnetic_order": "ferromagnetic", "kind_of_order_is_decided_in_this_method": false}, "notes_on_the_results": {"notes": ["The basins leave out 7% of the cell, where the density is under 0.001 electrons per bohr³.", "The remaining notes are on the crystal's structure and ground state.", "The magnetic order is undecided, since the lowest states are too close to rank with confidence.", "The gap depends on the order: in r²SCAN+U and on the same k-points, another state, with opposed spins and no net moment, has a gap that is 0.15 eV wider."]}, "run_times": {"this_property": ["Our DFT code, r²SCAN+U single point with Bader charges (10 atoms, 144 k-points, spin-polarised): 29 s on 16 vCPUs (Intel Xeon)."]}}